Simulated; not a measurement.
{"formula": "Na2Pr4O2Cl9", "space_group": "P2_1/m", "property": "refractive index and optical absorption", "method": {"name": "r²SCAN by independent particles, moved to HSE06's gap, without excitons, local fields, phonons or spin–orbit coupling", "program": "our DFT code", "known_error": "We have no test on magnets or with 4f electrons held in the core, and in our tests on 54 other crystals with direct gaps over 1.2 eV, it missed the refractive index measured below the gap by 3% on average."}, "notes": ["In a magnet one shift for all transitions is crude, and those within an ion's own shell, which colour many such crystals, are missing. The 4f electrons of Pr are held in the core, so every transition from or to them is missing, and the real crystal can absorb light below these onsets.", "The onsets share the error of HSE06's gap. We have no test on such magnets, and in our tests on 44 magnetic insulators of 3d metals HSE06 missed the measured gap by 0.7 eV on average.", "Coordinates of k are in the reciprocal axes of the conventional cell.", "The remaining notes are on the crystal's structure and ground state.", "Pr is calculated as trivalent, with its 4f electrons held in the core, so their moment and levels are left out. Its PAW file is pslibrary's, regenerated with an added f projector that was set by agreement with VASP.", "Pr's filled 4f level can really lie above the anions' bands, and narrow the gap greatly.", "r²SCAN can choose the wrong magnetic order, or give one to a crystal that really has none."], "caution": "The crystal's structure or ground state is in some doubt; see the notes after the results.", "values": {"refractive_index_at_long_wavelengths": 1.95, "electronic_permittivity": 3.81, "refractive_index_at_589_nm": 2.08, "refractive_index_at_589_nm_by_polarisation": {"nearly perpendicular to the bc plane": 1.8, "along b": 1.84, "at 3° from c": 2.51}, "birefringence_at_long_wavelengths": 0.206, "birefringence_at_589_nm": 0.705, "abbe_number": null, "onset_of_direct_absorption_at_1_per_μm_eV": 1.33, "onset_above_band_gap_eV": 0.03, "onset_of_direct_absorption_at_10_per_μm_eV": 2.36, "direct_absorption_at_589_nm_per_μm": 2.7, "efficiency_of_an_ideal_solar_cell_0.5_μm_thick_by_direct_absorption_percent": 31.0}, "structure": {"cell": {"a": 8.238, "b": 11.588, "c": 9.291, "beta": 106.98}, "sites": [["Na", "4f", 0.2265, 0.0169, 0.4319], ["Pr", "2e", 0.3668, 0.25, 0.7801], ["Pr", "2e", 0.3883, 0.25, 0.1646], ["Pr", "4f", 0.278, 0.5473, 0.9543], ["O", "4f", 0.4467, 0.1191, 0.9856], ["Cl", "2e", 0.3188, 0.25, 0.4581], ["Cl", "2e", 0.7376, 0.25, 0.8574], ["Cl", "2e", 0.7615, 0.25, 0.2472], ["Cl", "4f", 0.0966, 0.0799, 0.684], ["Cl", "4f", 0.1027, 0.0961, 0.121], ["Cl", "4f", 0.5008, 0.5035, 0.7009]], "relaxed_in": "r²SCAN", "starting_structure": "a measured one from the Crystallography Open Database"}, "ground_state": {"method": "r²SCAN", "program": "our DFT code", "energy_above_hull_meV_per_atom": 34, "magnetic_order_without_4f_moments": "ferromagnetic", "kind_of_order_is_decided_in_this_method": false}, "notes_on_the_results": {"notes": ["Every transition is moved up by 0.37 eV, which makes the least direct gap 1.31 eV, as in HSE06. That is also its band gap, to within 0.02 eV.", "The transition across r²SCAN's least direct gap, at a point near k = (0, 0.33, 0), is weak: its Kane energy 2|p|²/m is 0.15 eV, as a mean over polarisations. That is summed over the 2 transitions within about 0.03 eV of the lowest. No transition at that point up to 3.0 eV higher has a mean Kane energy of 1 eV.", "Some polarisation reaches 1 per μm at 1.31 eV, and at 1.43 eV all of them do, a spread of 0.13 eV. The first polarisation lies along c and the last along b, 90° apart.", "Up to 8 eV, the mean ε₂, smoothed by 0.1 eV, has a peak of 1.9 at 2.4 eV.", "Light of 589 nm lies above the direct gap, so the index there is the real part of a complex one, which we haven't tested and which can change fast with the wavelength. The mean index doesn't rise from 656 nm to 486, where it is 1.98 and 1.54, so it has no Abbe number.", "Sunlight (AM1.5G) offers 36.0 mA/cm² above the band gap of 1.29 eV, of which a film 500 nm thick on a mirror, with no reflection at its front, absorbs 33.9. With only the radiative loss of a perfect absorber with that gap, a film's efficiency would be 31.0%.", "The remaining notes are on the crystal's structure and ground state.", "The magnetic order is undecided, since a rougher run with opposed spins, which are slight within the atomic spheres, ended near or below parallel spins and wasn't followed up.", "Where a spin is spread over several atoms, as here, the gap in r²SCAN was typically about half of HSE06's in our tests."]}, "run_times": {"this_property": ["Our DFT code, HSE06 single point with band energies (34 atoms, 8 k-points, bands at 6 k-points, spin-polarised): 15 min on 32 vCPUs (AMD EPYC).", "Our DFT code, r²SCAN single point with independent-particle optics, 2 runs (34 atoms, 48 k-points, spin-polarised): 1.8 min (1 k-point for the optics, 90 empty bands) and 46 min (194 empty bands, k·p interpolation between the k-points) on 16 vCPUs (AMD EPYC).", "Together these used 21 vCPU-hours."]}}